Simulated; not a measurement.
{"formula": "Sr6ZrO8", "space_group": "Fm-3m", "property": "refractive index and optical absorption", "method": {"name": "r²SCAN by independent particles, moved to HSE06's gap, without excitons, local fields, phonons or spin–orbit coupling", "program": "dft", "known_error": "In our tests on 54 crystals with direct gaps over 1.2 eV, it missed the refractive index measured below the gap by 3% on average, while Abbe numbers were about a quarter too high, and absorption near the edge was often only half the measured."}, "notes": ["The remaining notes are on the crystal's structure and ground state.", "The gap in r²SCAN is typically 20 to 30% too narrow, by our tests."], "structure": {"cell": {"a": 10.145}, "sites": [["Sr", "24d", 0, 0.25, 0.25], ["Zr", "4a", 0, 0, 0], ["O", "8c", 0.25, 0.25, 0.25], ["O", "24e", 0.211, 0, 0]], "relaxed_in": "r²SCAN", "starting_structure": "a calculated one from the Alexandria database"}, "values": {"refractive_index_at_long_wavelengths": 1.81, "electronic_permittivity": 3.29, "refractive_index_at_589_nm": 1.85, "abbe_number": 37, "onset_of_direct_absorption_at_1_per_μm_eV": 5.33, "onset_above_band_gap_eV": 0.03, "onset_of_direct_absorption_at_10_per_μm_eV": 5.57, "direct_absorption_at_589_nm_per_μm": 0, "efficiency_of_an_ideal_solar_cell_0.5_μm_thick_by_direct_absorption_percent": 0.0}, "ground_state": {"method": "r²SCAN", "program": "dft", "energy_above_hull_meV_per_atom": 19, "magnetic_order": "none"}, "notes_on_the_results": {"notes": ["Every transition is moved up by 0.96 eV, which makes the least direct gap 5.32 eV, as in HSE06. That is also its band gap, to within 0.02 eV.", "The transition across r²SCAN's least direct gap, at Γ, is allowed: its Kane energy 2|p|²/m is 4.2 eV, as a mean over polarisations. That is summed over the 3 transitions within about 0.03 eV of the lowest.", "Up to 12 eV, the mean ε₂, smoothed, has peaks of 2.9 at 6.7 eV, 4.1 at 8.6 eV and 4.7 at 11.2 eV.", "The onsets share the error of HSE06's gap. In our tests on crystals other than halides to which it gave 4 to 6 eV, HSE06 missed 14 measured band gaps by 0.4 eV on average, nearly always too narrow, and 28 edges of absorption by as much, either way."]}, "run_times": {"this_property": ["HSE06 single point with band energies (15 atoms, 3×3×3 k-mesh, bands at 1 k-point): 18 s on 16 vCPUs (AMD EPYC).", "r²SCAN single point with independent-particle optics, 2 runs (15 atoms, 4×4×4 k-mesh): 10 s (1 k-point for the optics, 64 empty bands) and 44 s (88 empty bands) on 4 vCPUs (AMD EPYC).", "Together these used 8.4 vCPU-minutes."]}}